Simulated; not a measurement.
{"formula": "MnGeO3", "space_group": "Pbca", "property": "a calculation that gave no result", "of": "relaxed structure and ground state", "method": {"name": "rVV10", "program": "VASP 6.6.1", "in_general": "The crystal is relaxed with density functional theory in VASP, a plane-wave PAW code, using rVV10, a nonlocal van der Waals functional, with spin. DFT starts from a learned potential's guess (PET-MAD or PET-OMat) where that lies near the starting structure, and from the starting structure too where the guess goes far. A few collinear magnetic orders are tried wherever a moment survives, and the relaxation keeps the starting symmetry unless such an order lowers it. All this is at 0 K, for perfectly ordered crystals, without zero-point energy, spin–orbit coupling or a Hubbard U. VASP gives the energies, forces and stresses, and our own optimiser moves the atoms and the cell, with the stress corrected for the finite cutoff."}, "notes": ["Its times may leave out other runs that it had begun."], "structure": {"relaxed_in": null, "starting_structure": "a calculated one from the Materials Project", "before_relaxation": {"space_group": "Pbca", "cell": {"a": 5.474, "b": 19.251, "c": 9.21}, "sites": [["Mn", "8c", 0.1404, 0.1235, 0.1537], ["Mn", "8c", 0.1486, 0.1225, 0.5171], ["Ge", "8c", 0.0368, 0.7293, 0.6567], ["Ge", "8c", 0.1989, 0.0273, 0.8374], ["O", "8c", 0.0247, 0.6803, 0.16], ["O", "8c", 0.0458, 0.6894, 0.4887], ["O", "8c", 0.1146, 0.555, 0.6852], ["O", "8c", 0.1773, 0.5692, 0.9854], ["O", "8c", 0.1793, 0.1936, 0.7212], ["O", "8c", 0.1948, 0.5635, 0.3398]]}}, "notes_on_the_results": {"notes": ["It was stopped before it finished."]}, "run_times": {"this_calculation": ["The learned potential PET-OMat, first guess at the structure, which DFT may not use (80 atoms): 13 s on 4 vCPUs (AMD EPYC).", "VASP, rVV10 single point, 14 runs (80 atoms, spin-polarised): from 25 min (18 k-points, light settings) to 4.7 h (48 k-points) on 32 vCPUs, summing to 17 h.", "The learned potential PET-OMat, finite-difference Hessian to precondition DFT's relaxation, 5 runs (80 atoms): 17 to 26 s each on 4 vCPUs, summing to 96 s.", "VASP, rVV10 relaxation, 5 runs (80 atoms, spin-polarised): from 1.9 h (12 k-points, 4 steps) to 6.1 h (24 k-points, 6 steps) on 32 vCPUs (AMD EPYC), summing to 18 h.", "VASP, rVV10 single point with band energies, unfinished (80 atoms, 48 k-points, spin-polarised): 10 h on 32 vCPUs (Intel Xeon).", "Together these used 1468 vCPU-hours."]}}